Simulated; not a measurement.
{"formula": "VTe2", "space_group": "C2/m", "property": "Raman spectrum", "method": {"name": "harmonic modes at Γ, from force constants by displacements in r²SCAN+rVV10", "program": "The DFT code, with our own scripts for the modes and their symmetries", "known_error": "In our tests on 8 metals, half of 23 measured Raman lines were met within 2.1%, but three were 13 to 15% off."}, "notes": ["The lines' areas aren't calculated.", "Scattering by magnons is left out.", "The k-points can move a metal's low modes far: in our tests a denser mesh raised one by half in one metal, and made a large imaginary one real in another.", "The values leave out spin–orbit coupling.", "The remaining notes are on the crystal's structure and ground state.", "r²SCAN+rVV10 can give a metal moments that are too large, or that the real one lacks, and can choose the wrong order.", "r²SCAN's large moments on V made several metals' volumes over 5% too large in our tests."], "caution": "Some of these results are doubtful; see the notes after them.", "values": {"lines_allowed_by_symmetry": 3, "strongest_line_cm-1": null, "strongest_line_percent_of_area": null, "strongest_line_efficiency_1e-9_per_cm_per_sr": null, "total_efficiency_1e-9_per_cm_per_sr": null, "lines": [{"frequency_cm-1": 102, "symmetry": "Ag", "kinetic_energy_and_motion": "Te 100%"}, {"frequency_cm-1": 103, "symmetry": "Bg", "kinetic_energy_and_motion": "Te 100%"}, {"frequency_cm-1": 146, "symmetry": "Ag", "kinetic_energy_and_motion": "Te 100%"}], "optical_modes_by_where_symmetry_allows_them": {"Raman": "2Ag + Bg", "infrared": "Au + 2Bu"}}, "structure": {"cell": {"a": 6.256, "b": 3.823, "c": 6.493, "beta": 90.73}, "sites": [["V", "2a", 0, 0, 0], ["Te", "4i", 0.3335, 0, 0.7443]], "relaxed_in": "r²SCAN+rVV10", "starting_structure": "a calculated one from the Materials Project"}, "ground_state": {"method": "r²SCAN+rVV10", "program": "dft", "energy_above_hull_meV_per_atom": 99, "magnetic_order": "ferromagnetic", "kind_of_order_is_decided_in_this_method": false}, "notes_on_the_results": {"notes": ["In r²SCAN+rVV10 the crystal has no gap, so any laser would be in resonance.", "A separate calculation of its harmonic spectrum, by frozen waves, found no imaginary mode at its own wavevectors.", "The remaining notes are on the crystal's structure and ground state.", "The crystal's relaxation began in space group P-3m1 with 3 atoms in the primitive cell, and didn't keep that symmetry.", "The crystal lies 99 meV per atom above another structure of this formula, one built by analogy with a form of MnTe₂, in space group Pa-3.", "The magnetic order is undecided, since the lowest states are too close to rank with confidence."]}, "run_times": {"this_property": ["r²SCAN+rVV10 finite-difference Γ-point phonons with their ground state (3 atoms, 2,688 k-points, spin-polarised): 5.6 min on 16 vCPUs (AMD EPYC)."]}}